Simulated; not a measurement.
{"formula": "Mg2PdAu5", "space_group": "Pbam", "property": "optical response and colour of a metal", "method": {"name": "r²SCAN", "program": "dft", "known_error": "In our tests on 21 metals, its reflectance near 633 nm missed the measured one by 4 percentage points in the median, but by 19 to 28 in copper, TiN and AuAl₂, and in an earlier test by 38 in VN."}, "notes": ["The spectrum is that of independent particles, without local fields or spin–orbit coupling. The free electrons' damping isn't calculated, but taken as 0.1 eV. The transitions between bands are smeared by 0.1 eV, and their lifetimes, which would smooth peaks and dips, are left out.", "A reflectance is a flat surface's at normal incidence, and the colour is that of its mirror reflection in daylight. They and ε are means over polarisations. The film is free-standing and has that mean ε, and the sunlight is AM1.5G. The sphere is far smaller than the wavelength, and a value for a range is a mean over photon energy.", "r²SCAN puts the filled d bands of Au too high, so any transitions from them begin too low, in a true metal by some tenths of an eV.", "The lowest plasmon is taken as the first energy at which ε₁ rises through zero with an ε₂ under 2, or under 5 if that zero is sharp."], "structure": {"cell": {"a": 5.767, "b": 11.459, "c": 4.071}, "sites": [["Mg", "4g", 0.2431, 0.1218, 0], ["Pd", "2b", 0, 0, 0.5], ["Au", "2d", 0, 0.5, 0.5], ["Au", "4g", 0.2473, 0.8764, 0], ["Au", "4h", 0.0013, 0.7506, 0.5]], "relaxed_in": "r²SCAN", "starting_structure": "a calculated one from the Alexandria database"}, "values": {"unscreened_plasma_energy_of_free_electrons_eV": 5.73, "least_unscreened_plasma_energy_over_polarisations_eV": 5.34, "polarisation_of_plasmon_and_onset": "along c", "lowest_plasmon_eV": null, "interband_onset_eV": null, "reflectance_percent": {"450 nm": 54, "550 nm": 57, "633 nm": 69, "650 nm": 71}, "permittivity_at_633_nm": {"ε1": -11, "ε2": 11}, "interband_ε2": {"0.5 eV": 133, "0.75 eV": 60, "1 eV": 30, "1.25 eV": 19, "1.5 eV": 15, "2 eV": 10, "3 eV": 10, "5 eV": 4.7}, "plasmonic_quality_−ε1/ε2_at_633_nm": 1.0, "colour_CIELAB": {"L*": 81, "a*": 7, "b*": 5, "C*": 8}, "sunlight_absorbed_by_an_opaque_piece_percent": 28, "daylight_through_a_10_nm_film_percent": 36, "width_of_hyperbolic_range_eV": 0.0, "absorption_of_a_small_sphere_in_water_um2_per_um3": {"400 to 700 nm": 22, "700 to 1350 nm": 3.3}, "mean_interband_ε2_from_800_to_2500_nm": 43}, "ground_state": {"method": "r²SCAN", "program": "dft", "energy_above_hull_meV_per_atom": 14, "magnetic_order": "none"}, "notes_on_the_results": {"notes": ["The free electrons' plasma energy is 5.73 eV (5.5 along a, 5.3 along b and 6.3 along c). The plasmon is given for light polarised along c, where the crystal conducts best. That polarisation's ε₁ first rises through zero at 7.38 eV, but with an ε₂ of 3.0 that is too damped to count as a plasmon. With such a loss a zero counts only if its width is under a fifth of its energy, and this one's width is more than that energy. That polarisation has no plasmon up to 24 eV.", "For light polarised along c, the ε₂ of the transitions between bands is already over 1 at 0.3 eV, the lowest energy that is looked at, so no onset is given.", "At 633 nm, depending on the polarisation, it reflects 67% along a, 70% along b and 71% along c, a contrast of 4 points.", "The absorption of a small sphere of it in water has no strong, clear peak between 0.5 and 5 eV, but rises to 96 μm² per μm³ by 5 eV. The sphere's plasmon needs ε₁ near −3.5 and a small ε₂.", "From 6.72 eV to 7.16 eV, ε₁ is negative for one polarisation and positive for another, and that is the widest of several such stretches. But to count as hyperbolic it has to be larger in size than ε₂ in both, and no such range is 0.05 eV wide. Within that stretch it comes nearest at 7.04 eV, where ε is 0.02 + 3.4i along a, −0.11 + 3.3i along b and −0.14 + 3.2i along c."]}, "run_times": {"this_property": ["r²SCAN single point with independent-particle optics (16 atoms, 216 k-points, 226 bands, k·p interpolation between the k-points): 12 min on 4 vCPUs (Intel Xeon)."]}}